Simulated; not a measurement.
{"step": "Al(acac)(CH3)2* → Al(CH3)2* + acac*", "abbreviations": {"acac": "acetylacetonate, C5H7O2"}, "face": "Co(0001)", "about": "Part of a network of reactions for the thermal atomic layer deposition of Co on itself. The slab was cut from the crystal at rev-vdW-DF2's lattice (a = 2.478, c = 4.003 Å), and is 6.0 Å thick, with its lowest 50% of atoms held. It's a magnet in rev-vdW-DF2, with up to 1.7 μB on an atom, and the learned potentials that proposed its structures take no spin. In rev-vdW-DF2's tests of this slab with Cl, CO and an adatom, a finer k-mesh than the energies' moved an energy of adsorption by up to 0.02 eV (1.2%), a wider cell (where the site was the same) by 0.01 eV (0.7%), and more held layers by 0.02 eV (0.9%), where the percentages are of those energies' mean size. r²SCAN+rVV10 makes the clean slab a stronger magnet than rev-vdW-DF2 does (1.80 μB an atom against 1.67), and can stand apart on it: counted from CH₄ and H₂, it puts a C atom 0.67 eV higher, against at most 0.13 on the pure metals without spin.", "method": "Plane-wave PAW DFT in our DFT code. rev-vdW-DF2 made the structures and vibrations, from starts that learned potentials proposed, and r²SCAN+rVV10, optB88-vdW and RPBE are single points on those structures. optB88-vdW is close kin to rev-vdW-DF2, so their agreement shows little, and RPBE has no dispersion, so it binds large fragments too weakly. A star marks what is adsorbed. Each fragment is alone in its cell on a clean face, where a film that grows is crowded and rough. Energies are electronic, with no zero-point energy unless they say so. The slab is Co100, with its lowest 50 atoms held, in a cell of 1.33 nm² by 25 Å, with a dipole correction. Its k-mesh is 2×2 shifted for structures and 2×2 shifted for energies, which are extrapolated from a Gaussian smearing of 0.2 eV. Each energy had a search for lower electronic states. rev-vdW-DF2's also tested for a magnet, and the other methods have spin only where it found one. Wavenumbers are with the slab held still, so by the reduced mass the stretch of a bond to one of its atoms is too low, by up to about half where that atom is much the lighter. Reactants and products are each at their lowest found, and apart, from runs that aren't among those timed here. Free molecules and solids were relaxed in rev-vdW-DF2 too, in cells and meshes of their own, and each method has one cutoff for them and the slab. Atoms count as bonded within 1.22 times the sum of their covalent radii plus 0.1 Å, and hollows of different stacking aren't told apart.", "search": "The learned potential PET-MAD began 64 scans, and refined the lowest. Another learned potential climbed from 32 copies of the lowest tops. DFT tried 3 of the lowest paths, and a lower one may exist. Moves between sites and conformers are taken to be faster than the step. One calculator jumped between all these structures, which is the likely cause of any warning on its trajectory's energy.", "known_errors": ["Against 15 barriers of small molecules on Ru, Rh, Ir and NiAl, derived from measurements (three are those of functionals that match molecular beams, one of them RPBE), the mean absolute error was 0.41 eV (46% of the mean size) in rev-vdW-DF2, 0.50 (55%) in r²SCAN+rVV10, 0.35 (39%) in optB88-vdW and 0.16 (18%) in RPBE. On average rev-vdW-DF2 put the 7 from the gas 0.56 eV (77%) too low, the 5 splittings on the surface 0.29 eV (31%) too low and the 3 recombinations 0.28 eV (22%) too high. In rev-vdW-DF2, 29 differences between them of over 0.2 eV (0.87 on average) were 58% off, and 86% had the right sign. So rev-vdW-DF2 missed our pass mark (0.2 eV and 25%, with differences under 50% off and 85% right in sign). RPBE met it. Trends between faces are barely tested. No measured case had a halogen, a precursor or a large ligand, or was on Mo or a silicide.", "In all 26 whole reactions that were checked against tabulated enthalpies (of metal halides, carbonyls and RuO₄), all four methods put the way from the gaseous precursor to the film too far uphill, by a mean 1.6 to 1.9 eV a molecule (47% to 57% of the mean size). Their spread doesn't show this error, and how it's shared among the steps is unknown.", "A random 162 steps were searched again on PET-MAD alone, about three times as hard and from another seed. In rev-vdW-DF2 its top was over 0.1 eV lower (about 14% of a typical barrier) in 24, and that much higher in 11. Only 10 of the lower ones were converged saddles that lead to the products, and those were at most 0.5 eV lower.", "As a test of the program alone, VASP made r²SCAN+rVV10 single points on the same structures for 1099 steps of smaller fragments without spin. Its barriers differed from our DFT code's by a mean 0.004 eV (0.6% of their mean size), and by at most 0.03."], "outcome": "On the lowest proposed path DFT couldn't converge this step's saddle, so the barrier is only an estimate, which may be too high or too low. The top is no stationary point: DFT relaxed it with its reacting coordinates held where PET-MAD's path was highest, and with springs on any other bond within the adsorbate that was about to part. Its distances from the slab were held too, as a first relaxation slid away from that point or was otherwise unsound. ", "reaction_energy_eV": {"rev-vdW-DF2": 0.7, "r²SCAN+rVV10": 0.58, "optB88-vdW": 0.84, "RPBE": 0.54, "range": "0.30 eV, 45% of their mean size (0.26 eV without RPBE)", "signs": "agree"}, "in_rev-vdW-DF2": {"apart": {"Al(acac)(CH3)2*": "C to 1 Co (×3); O to 1 Co (×2)", "Al(CH3)2*": "Al to 3 Co; C to 1 Co", "acac*": "C to 1 Co (×2); O to 2 Co (×2); C to 2 Co"}, "at_the_top": {"bonds_to_the_slab_Å": {"Al1–Co(s)": [2.3, 2.34, 2.62], "C6–Co(s)": [2.04, 2.09], "H9–Co(s)": [1.72], "C14–Co(s)": [1.97], "O15–Co(s)": [1.92], "C16–Co(s)": [2.06, 2.26], "C18–Co(s)": [1.95], "O23–Co(s)": [1.99, 2.01]}, "own_bonds_Å": {"Al1–C2": 1.94, "Al1–C6": 2.42, "C6–H9": 1.17, "C10–C14": 1.5, "C14–O15": 1.37, "C14–C16": 1.47, "C16–C18": 1.47, "C18–C19": 1.5, "C18–O23": 1.38}, "bader_charge_e": -0.48, "bader_charges_e": {"Al1": 1.96, "C2": -0.71, "C6": -0.49, "C10": 0.03, "C14": 0.45, "O15": -1.07, "C16": -0.18, "C18": 0.43, "C19": 0.03, "O23": -1.1}, "work_function_eV": {"clean": 5.22, "with_it": 4.26}, "d_band_centre_of_the_bonded_atoms_when_clean_eV": -1.39, "moment_of_the_cell_μB": {"clean": 165.6, "with_it": 162.67}, "largest_move_of_a_slab_atom_Å": 0.17, "wavenumbers_cm-1": "85i 68 82 86 97 106 116 139 152 156 193 225 233 246 262 272 286 316 323 362 382 403 410 470 499 568 621 631 644 661 671 778 809 813 906 933 975 993 1002 1084 1170 1173 1181 1204 1260 1339 1345 1349 1350 1396 1403 1404 1408 1422 1423 1473 2192 2821 2882 2897 2899 2934 2950 2968 2998 3009 3017 3018 3021"}}, "notes": ["Whatever has over nine atoms other than H is in a wider cell than the rest. Each energy is taken against its own cell's clean slab.", "Past the top further bonds part, to give Al(CH3)* + acac* + CH3*, so the path doesn't end at the equation's products, and any backward rate follows only from detailed balance.", "In RPBE the reactant lies above the free molecule at this structure, so that method's rates here mean little.", "No barrier was sought between the gas and its adsorbed state."], "doubts": ["Some of these results are doubtful; see the notes after them."], "notes_on_the_results": {"doubts": ["The top changes the cell's moment by -2.9 μB in rev-vdW-DF2, but by +0.1 in r²SCAN+rVV10, so their magnetic states may differ."]}, "run_times": ["a search for a fragment's poses with the learned potential PET-MAD (123 atoms): 2,036 s on 16 vCPUs (AMD EPYC).", "a search for a step's saddles with the learned potential PET-MAD (123 atoms): 5,083 s on 16 vCPUs (AMD EPYC).", "rev-vdW-DF2 search for a saddle and its ends in our DFT code, with the learned potential PET-MAD choosing the steps (123 atoms): 26,561 s on 16 vCPUs (Intel Xeon).", "rev-vdW-DF2 relaxation of a slab in our DFT code (100 atoms): 225 s on 16 vCPUs (AMD EPYC).", "rev-vdW-DF2 single point on a slab in our DFT code, with a search for lower electronic states, 3 runs (100 to 123 atoms): 416 to 685 s each on 16 vCPUs (AMD EPYC, Intel Xeon).", "r²SCAN+rVV10 single point on a slab in our DFT code, with a search for lower electronic states, 2 runs (100 to 123 atoms): 661 to 836 s each on 16 vCPUs (AMD EPYC, Intel Xeon).", "optB88-vdW single point on a slab in our DFT code, with a search for lower electronic states, 2 runs (100 to 123 atoms): 289 to 525 s each on 16 vCPUs (AMD EPYC).", "RPBE single point on a slab in our DFT code, with a search for lower electronic states, 2 runs (100 to 123 atoms): 297 to 676 s each on 16 vCPUs (AMD EPYC, Intel Xeon).", "searches for saddles and their ends with a learned potential, and not DFT (123 atoms): 41 s on one shared H100.", "rev-vdW-DF2 relaxation of a held top in our DFT code, with the learned potential PET-MAD choosing the steps (123 atoms): 2,311 s on 16 vCPUs (Intel Xeon).", "rev-vdW-DF2 force constants of an adsorbate by finite differences in our DFT code, 4 runs (123 atoms): 1,779 to 3,952 s each on 16 vCPUs (AMD EPYC, Intel Xeon)."]}